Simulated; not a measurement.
{"formula": "C24H18Cu2I2N4O3", "space_group": "C2", "property": "relaxed structure and formation energy", "method": {"name": "r²SCAN+rVV10", "program": "dft", "known_error": "On molecular and organic crystals with hydrogen in our tests, none with a Hubbard U, it put 14 formation energies 0.1 eV per atom below their measured enthalpies, and made volumes 5% too small, on average. Its competing phases and elements may have used one too. Put on one zero, their energies agreed within 0.13 meV per atom in nine of ten, but about one magnetic run in fifty ended in another state."}, "notes": ["The values with spin–orbit coupling rest on a further run, with no atom moved. All the others leave it out.", "The hull is built from a list of measured and predicted phases of these elements, in the same method. Most of those were relaxed by a learned potential and then loosely by DFT, which in a few left the potential's cell as it was.", "In our tests the cohesive energies of 22 transition metals missed by 0.4 eV per atom on average, and a compound carries its elements' errors in proportion.", "The formation energy leaves out zero-point energy, which matters with so much hydrogen, and in our tests those of compounds rich in N–H bonds lay 0.06 to 0.19 eV per atom below their measured enthalpies.", "An organic compound can lie far above the hull and still keep, since its bonds change only over high barriers.", "The groups are judged by their atoms' distances, and leave out bonds to metals.", "A label such as N1 counts that element's sites, in the structure's order.", "The formation energy is relative to N₂ molecules, H₂ molecules, fcc Cu, graphite, O₂ molecules and solid I₂.", "Our list of phases has no other structure of this formula, so none was compared.", "r²SCAN binds monovalent Cu in halides too weakly against divalent Cu and the metal, by 0.3 to 0.5 eV for each Cu atom in our tests against measurement. So it makes the real CuCl, CuBr and CuI unstable, and halides with less Cu too stable.", "r²SCAN+rVV10 puts Cu's and Ag's filled d levels too high, so such a compound's gap is typically 0.6 to 1.1 eV too narrow, and can close."], "structure": {"cell": {"a": 31.136, "b": 4.059, "c": 8.848, "beta": 98.56}, "sites": [["N", "4c", 0.1059, 0, 0.6187], ["N", "4c", 0.1987, 0.5631, 0.237], ["H", "4c", 0.0077, 0.6583, 0.2894], ["H", "4c", 0.0391, 0.4168, 0.5349], ["H", "4c", 0.0604, 0.1053, 0.0832], ["H", "4c", 0.0897, 0.5744, 0.2151], ["H", "4c", 0.1089, 0.8744, 0.9093], ["H", "4c", 0.1327, 0.8896, 0.6755], ["H", "4c", 0.1492, 0.3613, 0.0828], ["H", "4c", 0.1878, 1.0008, 0.5515], ["H", "4c", 0.2428, 0.7831, 0.4039], ["Cu", "4c", 0.2442, 0.4677, 0.1034], ["C", "4c", 0.0174, 0.4808, 0.7519], ["C", "4c", 0.0237, 0.394, 0.9051], ["C", "4c", 0.044, 0.3507, 0.6544], ["C", "4c", 0.0565, 0.176, 0.9636], ["C", "4c", 0.0774, 0.1353, 0.7117], ["C", "4c", 0.0835, 0.0491, 0.8665], ["C", "4c", 0.0976, 0.9514, 0.465], ["C", "4c", 0.1234, 0.621, 0.2609], ["C", "4c", 0.1338, 0.8024, 0.3951], ["C", "4c", 0.1564, 0.5032, 0.1873], ["C", "4c", 0.1776, 0.8554, 0.4497], ["C", "4c", 0.2086, 0.7339, 0.3674], ["O", "2a", 0, 0.5618, 0], ["O", "4c", 0.0636, 0.0256, 0.3835], ["I", "4c", 0.2013, 0.484, 0.8271]], "relaxed_in": "r²SCAN+rVV10", "before_relaxation": {"source": "a measured one from the Crystallography Open Database", "space_group": "C2", "cell": {"a": 31.33, "b": 4.211, "c": 8.937, "beta": 98.56}, "sites": [["N", "4c", 0.1057, 0, 0.6254], ["N", "4c", 0.1984, 0.5908, 0.2467], ["H", "4c", 0.0042, 0.6082, 0.2827], ["H", "4c", 0.041, 0.4038, 0.5607], ["H", "4c", 0.0592, 0.1225, 0.0662], ["H", "4c", 0.0951, 0.5779, 0.2386], ["H", "4c", 0.1046, 0.9106, 0.9081], ["H", "4c", 0.1309, 0.9471, 0.6698], ["H", "4c", 0.1495, 0.4079, 0.1128], ["H", "4c", 0.185, 0.9933, 0.5431], ["H", "4c", 0.2366, 0.8098, 0.4067], ["Cu", "4c", 0.2443, 0.4832, 0.1162], ["C", "4c", 0.0178, 0.469, 0.7557], ["C", "4c", 0.0237, 0.388, 0.9047], ["C", "4c", 0.0446, 0.345, 0.6621], ["C", "4c", 0.0558, 0.178, 0.9644], ["C", "4c", 0.0767, 0.1338, 0.7166], ["C", "4c", 0.0827, 0.05, 0.8698], ["C", "4c", 0.0966, 0.949, 0.4729], ["C", "4c", 0.1236, 0.6312, 0.2741], ["C", "4c", 0.1339, 0.816, 0.4026], ["C", "4c", 0.1566, 0.528, 0.2002], ["C", "4c", 0.177, 0.878, 0.4547], ["C", "4c", 0.2078, 0.764, 0.3724], ["O", "2a", 0, 0.556, 0], ["O", "4c", 0.0635, 0.019, 0.3959], ["I", "4c", 0.2026, 0.5068, 0.8345]]}}, "values": {"formation_energy_eV_per_atom": -0.112, "energy_above_hull_meV_per_atom": 227, "cohesive_energy_eV_per_atom": 5.13, "band_gap_eV": 1.44, "gap_is_direct": true, "least_direct_gap_eV": 1.44, "density_g_per_cm3": 2.38, "volume_Å3_per_atom": 10.43, "magnetic_order": "none", "formation_energy_with_spin_orbit_eV_per_atom": -0.111, "band_gap_with_spin_orbit_eV": 1.4, "least_direct_gap_with_spin_orbit_eV": 1.4, "covalent_groups_of_non_metals_per_formula_unit": {"C24H18N4O3": 1}, "dimensions_of_bonding": 2, "is_polar": true, "nearest_neighbours_Å": {"N–H": 1.01, "H–C": 1.08, "C–O": 1.23, "N–C": 1.34, "C–C": 1.38, "N–Cu": 2.01, "Cu–I": 2.61}, "neighbours": {"N1": "1 H at 1.01 Å and 2 C at 1.36 and 1.41 Å (C–N–C 127°)", "N2": "2 C at 1.34 and 1.35 Å (117° apart) and 1 Cu at 2.01 Å", "H1, H2, H3, H4, H5, H7, H8 and H9": "1 C at 1.08 to 1.09 Å", "H6": "1 N at 1.01 Å, facing 1 I at 2.87 Å (N–H···I 171°)", "Cu": "1 N at 2.01 Å, 3 I (2 at 2.61 and 1 at 2.71 Å) and 2 Cu at 2.79 Å [CuNI₃ tetrahedron, angles 100 to 120°]", "C1, C3, C4, C6, C8 and C11": "1 H at 1.08 to 1.09 Å and 2 C at 1.38 to 1.40 Å (C–C–C 119 to 120°)", "C2": "1 O at 1.38 Å and 2 C at 1.39 Å", "C5": "2 C at 1.39 and 1.40 Å and 1 N at 1.41 Å", "C7": "1 O at 1.23 Å, 1 N at 1.36 Å and 1 C at 1.49 Å", "C9": "3 C (2 at 1.39 and 1 at 1.49 Å)", "C10 and C12": "1 H at 1.08 Å, 1 N at 1.34 to 1.35 Å and 1 C at 1.38 Å (N–C–C 123°)", "O1": "2 C at 1.38 Å (121° apart)", "O2": "1 C at 1.23 Å", "I": "3 Cu (2 at 2.61 and 1 at 2.71 Å)"}, "shortest_distances_of_other_pairs_Å": {"Cu–C": 2.94}, "lowest_mixture_of_other_formulas": [{"formula": "C", "share_of_atoms": 0.443}, {"formula": "NH4I", "space_group": "P4/nmm", "share_of_atoms": 0.226, "formation_energy_eV_per_atom": -0.499, "structure_is_from": "the Materials Project"}, {"formula": "(NH4)2CO3·H2O", "space_group": "Pnma", "share_of_atoms": 0.16, "formation_energy_eV_per_atom": -0.855, "structure_is_from": "OQMD"}, {"formula": "NH3·H2O", "space_group": "Pbca", "share_of_atoms": 0.132, "formation_energy_eV_per_atom": -0.675}, {"formula": "Cu", "share_of_atoms": 0.038}], "energy_above_that_mixture_meV_per_atom": 227}, "measured": ["Measured at an unlisted temperature: a = 31.330 Å, b = 4.211 Å, c = 8.937 Å and β = 98.56° (Tzeng and Chang, Crystal Growth & Design, 2009; COD 4509780). The relaxed volume is 5.2% smaller. In the measured cell, the relaxed fractional coordinates put every atom but H within 0.14 Å of its measured place, and every H within 0.32 Å. A measured place of H is often rough, above all where it was found with X-rays, which hardly see H and put it too near the atom that it is bonded to. One C atom's nearest O in the measured crystal lies at 1.19 Å, and in the relaxed one those two lie 1.23 Å apart. Either the calculation or the measurement may be at fault, since published coordinates are often much less sure than the cell."], "notes_on_the_results": {"notes": ["DFT reaches this structure both by itself and after a learned potential has taken the relaxation's first steps. No distortion of lower symmetry was looked for, except any that an order of spins or orbitals brings, so the crystal may be unstable against one.", "Its volume ends 5% smaller than in the measured structure from which it began. The calculation leaves out thermal and zero-point expansion.", "Through its 1 N and 3 I, Cu shares edges with 2 Cu, and corners with 2 Cu (Cu–I–Cu 100°). That count leaves out C and O.", "The strongest bonds, judged by their lengths, form layers, and the shortest contact between those is H–H at 2.35 Å. Between atoms other than H it is C–O at 3.21 Å.", "No moments survive from a start with parallel spins.", "The band gap is direct, at the zone-boundary point k = (1, 0, 0). The valence bands are as high at Γ, to within 0.01 eV. Here k is in the reciprocal axes of the conventional cell."]}, "run_times": {"relaxation_and_ground_state": ["The learned potential PET-MAD, first guess at the structure, which DFT may not use (53 atoms): 41 s on 4 vCPUs (AMD EPYC).", "r²SCAN+rVV10 single point, 3 runs (53 atoms): from 11 s (15 k-points) to 35 s (36 k-points, spin-polarised) on 16 vCPUs (AMD EPYC), summing to 79 s.", "r²SCAN+rVV10 relaxation, 4 runs (53 atoms): from 21 s (15 k-points, 3 steps) to 79 s (36 k-points, 12 steps) on 16 vCPUs (AMD EPYC), summing to 2.9 min.", "r²SCAN+rVV10 single point with band energies, 2 runs (53 atoms, 36 k-points): 21 s (bands at 10 k-points) and 41 s (bands at 50 k-points) on 16 vCPUs (AMD EPYC).", "r²SCAN+rVV10+SOC single point with band energies (53 atoms, 15 k-points, bands at 10 k-points): 43 s on 16 vCPUs (AMD EPYC).", "Together these used 98 vCPU-minutes."]}}